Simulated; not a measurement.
{"formula": "YbNbO4", "space_group": "C2/c", "property": "orbital make-up of the electronic states", "method": {"name": "r²SCAN, with Löwdin's projections of the states", "program": "our DFT code", "known_error": "In our tests on 61 crystals, our DFT code and VASP agreed within 0.05 eV on a centre and 1 point on a share nine times in ten, but another choice of orbitals often changes a share by 10 to 60% of itself, and typically moves a centre by 0.1 eV, or by 0.3 for an early metal's d and 0.7 for a metal's p."}, "notes": ["Our DFT code projects the states on free atoms' orbitals, made orthogonal by Löwdin's method, and our own script averages over energy, so counts and shares are approximate.", "A shell's centre is the mean energy of the middle 80% of its filled states, over all its element's atoms, and its marks are the means around their 10% and 90% points. Its count includes its share of the bonds, so a formally empty shell has one too.", "What a shell has below the lowest energy that is counted, as in the 2s bands of N, O and F, is left out, so its count can be short.", "Energies are from the valence-band top, and states are counted down to −12 eV. A shell may have gaps between its marks, so its centre is a mean and needn't be a level. Weight in a distant band can pull a mark far out, and the centre too.", "The shares of the highest filled and the lowest empty state are means over any states that are degenerate with them. Those within 0.3 eV can differ, since a flatter band nearby can outweigh that state.", "The rest of the states lies in shells that aren't named, such as most elements' outer s, or in no orbital, as between the atoms. Most metals' empty p shells aren't projected on, so their neighbours' counts and shares take in part of that weight.", "The d shell of Yb is wide enough to take in part of the neighbours' states, so its weight in the filled states can be too high.", "These states are calculated without spin–orbit coupling, which would split Yb 4f.", "The remaining notes are on the crystal's structure and ground state.", "r²SCAN binds trivalent Yb too weakly, by about 0.6 eV for each Yb atom beyond its usual error, and divalent YbCl₂ by 0.4, in our tests against measurement. It also puts Yb's filled 4f levels too high, which narrows the gap of a compound of divalent Yb or closes it.", "Beside the open 4f shell of trivalent Ce, Eu or Yb, the gap in r²SCAN usually opens at the 4f levels, and was 4 to 8 times too narrow in our tests on five oxides.", "With spin–orbit coupling a gap in r²SCAN is usually too narrow, so it needn't be nearer the real one than the gap without.", "r²SCAN can choose the wrong magnetic order, or give one to a crystal that really has none."], "caution": "The crystal's structure or ground state is in some doubt; see the notes after the results.", "structure": {"cell": {"a": 7.029, "b": 10.821, "c": 5.065, "beta": 132.15}, "sites": [["Yb", "4e", 0, 0.1279, 0.25], ["Nb", "4e", 0, 0.6099, 0.25], ["O", "8f", 0.1652, 0.2871, 0.6652], ["O", "8f", 0.2485, 0.4685, 0.2053]], "relaxed_in": "r²SCAN", "starting_structure": "a calculated one from the Materials Project"}, "values": {"filled_shells": {"Yb 5d": {"electrons_per_atom": 1.1, "centre_eV": -3.42, "lower_mark_eV": -4.8, "upper_mark_eV": -1.4}, "Yb 4f": {"electrons_per_atom": 13.0, "centre_eV": -1.33, "lower_mark_eV": -2.4, "upper_mark_eV": -0.3}, "Nb 4d": {"electrons_per_atom": 2.5, "centre_eV": -3.84, "lower_mark_eV": -4.9, "upper_mark_eV": -1.9}, "O 2p": {"electrons_per_atom": 4.8, "centre_eV": -2.55, "lower_mark_eV": -4.6, "upper_mark_eV": -0.8}}, "shares_within_0.3_eV_of_the_valence_band_top_percent": {"Yb 4f": 76, "O 2p": 22, "Nb 4d": 1, "the rest": 1}, "shares_within_0.3_eV_of_the_conduction_band_bottom_percent": {"Yb 4f": 91, "O 2p": 6, "Nb 4d": 1, "the rest": 1}, "shares_of_the_highest_filled_state_percent": {"O 2p": 52, "Yb 4f": 47, "the rest": 1}, "shares_of_the_lowest_empty_state_percent": {"Yb 4f": 94, "O 2p": 3, "Nb 4d": 2, "the rest": 1}, "other_spins_edge_below_the_valence_band_top_eV": 0.27, "other_spins_edge_above_the_conduction_band_bottom_eV": 2.91, "top_and_bottom_have_opposite_spins": false}, "ground_state": {"method": "r²SCAN", "program": "our DFT code", "energy_above_hull_meV_per_atom": 0, "magnetic_order": "ferromagnetic", "kind_of_order_is_decided_in_this_method": false}, "notes_on_the_results": {"notes": ["The remaining notes are on the crystal's structure and ground state.", "The magnetic order is undecided, since the lowest states are too close to rank with confidence.", "The gap depends on the order: in r²SCAN and on the same k-points, another state, with opposed spins and no net moment, has a gap that is 0.10 eV wider."]}, "run_times": {"this_property": ["Our DFT code, r²SCAN single point with density of states (12 atoms, 7×7×7 k-mesh, 12×12×12 k-mesh for the density of states, spin-polarised): 77 s on 16 vCPUs (AMD EPYC)."]}}